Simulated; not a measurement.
{"formula": "Ag3ZrCl2F6", "space_group": "C2/m", "property": "band gap", "method": {"name": "HSE06, without phonons or spin–orbit coupling", "program": "dft", "known_error": "In our tests HSE06 and r²SCAN disagreed on which magnets are half-metals, as on Co₂MnSi and Co₂FeSi, and we have no test of one spin's gap against measurement."}, "notes": ["HSE06 exaggerates a metal's splitting of the spins, and can make a half-metal of one that really has no such gap, or no moments.", "The calculation keeps the crystal's symmetry, so it could miss a gap that needs orbitals or charges to order, or atoms to pair.", "The remaining notes are on the crystal's structure and ground state.", "Without a U, r²SCAN can turn an insulating oxide or halide with moments into a metal.", "r²SCAN can give a metal moments that are too large, or that the real one lacks, and can choose the wrong order."], "caution": "The crystal's structure or ground state is in some doubt; see the notes after the results.", "values": {"band_gap_eV": 0.0, "gap_of_one_spin_eV": 4.27, "sizes_of_the_largest_moments_within_atomic_spheres_μB": {"Ag": 0.37, "Cl": 0.13}}, "structure": {"cell": {"a": 12.997, "b": 6.776, "c": 4.764, "beta": 88.1}, "sites": [["Ag", "2a", 0, 0, 0], ["Ag", "4f", 0.25, 0.25, 0.5], ["Zr", "2d", 0, 0.5, 0.5], ["Cl", "4i", 0.1767, 0, 0.1855], ["F", "4i", 0.3646, 0, 0.7189], ["F", "8j", 0.0616, 0.2839, 0.7344]], "relaxed_in": "r²SCAN", "starting_structure": "a calculated one from the Alexandria database"}, "ground_state": {"method": "r²SCAN", "program": "dft", "energy_above_hull_meV_per_atom": 51, "band_gap_eV": 0.0, "magnetic_order": "ferromagnetic", "kind_of_order_is_decided_in_this_method": false}, "notes_on_the_results": {"notes": ["The bands touch, cross or nearly do, so any gap is under 0.05 eV.", "The band edges aren't followed once the gap has closed, so how far the bands overlap or have crossed is unknown.", "It is a half-metal in HSE06: the majority spin has a gap of 4.27 eV, with the Fermi level about 0.3 eV above the gap's lower edge.", "In r²SCAN it isn't a half-metal.", "The remaining notes are on the crystal's structure and ground state.", "The magnetic order is undecided, since the lowest states are too close to rank with confidence.", "The ground state's Fermi level lies about 0.4 eV below a gap of about 2.8 eV, with 1 hole between them for every 12 atoms."]}, "run_times": {"this_property": ["HSE06 single point with band energies, 4 runs (12 atoms, 72 k-points, spin-polarised): from 72 s (bands at 15 k-points) to 1.8 min (bands at 8 k-points) on 16 vCPUs (Intel Xeon), summing to 5.5 min.", "PBEsol+U single point, 2 runs (12 atoms, 18 k-points, spin-polarised): 8 to 16 s each on 4 vCPUs (Intel Xeon).", "PBEsol+U search for the lowest filling of the orbitals (12 atoms, 18 k-points, spin-polarised, light settings): 12 s on 4 vCPUs (Intel Xeon).", "Together these used 90 vCPU-minutes."]}}